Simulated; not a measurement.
{"formula": "Hf2ON2", "space_group": "P1", "property": "Bader charges", "method": {"name": "r²SCAN, with Bader's analysis of the density", "program": "our DFT code", "known_error": "In our tests on over 100 crystals, our DFT code's and VASP's mean charges of an element differed by 0.01 e in the median, and by about 0.3 e at most, in perchlorates, where our DFT code's match a calculation with all the electrons."}, "notes": ["Sites are numbered by element in the order of the structure's list, and are given only where an element's atoms differ by 0.05 e or more.", "A Bader charge is not an oxidation state: in a salt it's usually smaller, and in an alloy it also counts how the atoms share the space.", "Our own script averages the atoms' charges, and gives any maximum of the density on a bond between two like atoms of a non-metal or metalloid to those atoms.", "The values leave out spin–orbit coupling.", "The remaining notes are on the crystal's structure and ground state.", "The gap in r²SCAN is typically 20 to 30% too narrow, by our tests."], "structure": {"cell": {"a": 8.697, "b": 8.698, "c": 8.706, "alpha": 109.46, "beta": 109.44, "gamma": 109.44}, "sites": [["Hf", "1a", 0, 0, 0], ["Hf", "1a", 0.0024, 0.499, 0.4997], ["Hf", "1a", 0.046, 0.751, 0.2191], ["Hf", "1a", 0.2244, 0.9703, 0.6752], ["Hf", "1a", 0.2481, 0.7062, 0.9663], ["Hf", "1a", 0.2677, 0.233, 0.4878], ["Hf", "1a", 0.2856, 0.4671, 0.2504], ["Hf", "1a", 0.4765, 0.6824, 0.7277], ["Hf", "1a", 0.5059, 0.9309, 0.4324], ["Hf", "1a", 0.5115, 0.4409, 0.9394], ["Hf", "1a", 0.55, 0.2652, 0.2307], ["Hf", "1a", 0.7222, 0.9687, 0.1861], ["Hf", "1a", 0.758, 0.7123, 0.4596], ["Hf", "1a", 0.7695, 0.224, 0.9807], ["Hf", "1a", 0.7974, 0.478, 0.7624], ["Hf", "1a", 0.977, 0.1885, 0.7184], ["O", "1a", 0.2726, 0.7725, 0.7501], ["O", "1a", 0.2906, 0.1996, 0.2319], ["O", "1a", 0.4834, 0.1662, 0.934], ["O", "1a", 0.4826, 0.9946, 0.2104], ["O", "1a", 0.5342, 0.7387, 0.5207], ["O", "1a", 0.7101, 0.1833, 0.6989], ["O", "1a", 0.9864, 0.9847, 0.2427], ["O", "1a", 0.9951, 0.9436, 0.7436], ["N", "1a", 0.0218, 0.7576, 0.9603], ["N", "1a", 0.0308, 0.4467, 0.7323], ["N", "1a", 0.0325, 0.263, 0.0029], ["N", "1a", 0.2148, 0.4504, 0.4589], ["N", "1a", 0.2243, 0.2264, 0.7104], ["N", "1a", 0.2522, 0.677, 0.2006], ["N", "1a", 0.3097, 0.9976, 0.4844], ["N", "1a", 0.4955, 0.6884, 0.9836], ["N", "1a", 0.5168, 0.488, 0.1991], ["N", "1a", 0.5309, 0.4601, 0.698], ["N", "1a", 0.7259, 0.9446, 0.9208], ["N", "1a", 0.7415, 0.4806, 0.5045], ["N", "1a", 0.7696, 0.9604, 0.4373], ["N", "1a", 0.7922, 0.4895, 0.0181], ["N", "1a", 0.7971, 0.2505, 0.2408], ["N", "1a", 0.988, 0.7128, 0.4304]], "relaxed_in": "r²SCAN", "starting_structure": "a calculated one from the Materials Project"}, "values": {"mean_charges_e": {"Hf": 2.51, "O": -1.42, "N": -1.8}, "charges_of_unlike_sites_e": {"Hf1": 2.54, "Hf2": 2.48, "Hf3": 2.49, "Hf4": 2.54, "Hf5": 2.52, "Hf6": 2.51, "Hf7": 2.49, "Hf8": 2.51, "Hf9": 2.57, "Hf10": 2.48, "Hf11": 2.53, "Hf12": 2.51, "Hf13": 2.52, "Hf14": 2.53, "Hf15": 2.49, "Hf16": 2.51}, "mean_basin_volumes_Å3": {"Hf": 10.7, "O": 13.1, "N": 14.5}}, "ground_state": {"method": "r²SCAN", "program": "our DFT code", "energy_above_hull_meV_per_atom": 1, "magnetic_order": "none"}, "run_times": {"this_property": ["Our DFT code, r²SCAN single point with Bader charges (40 atoms, 96 k-points): 1.8 min on 16 vCPUs (AMD EPYC)."]}}